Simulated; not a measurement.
{"formula": "Fe2Ni3Al", "space_group": "Cmmm", "property": "magnetic ground state among collinear orders", "method": {"name": "r²SCAN", "program": "dft", "known_error": "On metals of V to Ni other than oxides and halides in our tests, it told rightly whether a magnet has a net moment or is an antiferromagnet in 82 of 96, made strong magnets' net moments 14% too large on average, and gave moments to 13 of 22 that have no magnetic order. Its competing phases and elements may have used any of our builds. Put on one zero, their energies agreed within 0.13 meV per atom in nine of ten, but about one magnetic run in fifty ended in another state."}, "notes": ["The moments are spins alone, and a site's is that within a sphere whose radius is about 0.4 of its atom's shortest bond.", "A label such as Fe1 counts that element's sites, in the structure's order.", "Moments that are too large can reverse the polarisation's sign, as they do in iron.", "r²SCAN puts the magnetic metals Cr, Fe and Co too low in energy beside many of their compounds, so one that has been made can seem unstable, most of all where that element is among its competing phases.", "In our tests r²SCAN made most magnetic metals' net moments too large, a few by over half. A weak moment can be several times too large, and even a large one may not be real."], "caution": "Some of these results are doubtful; see the notes after them.", "values": {"magnetic_order": "ferromagnetic", "kind_of_order_is_decided_in_this_method": true, "net_moment_μB_per_formula_unit": 7.46, "magnetisation_T": 1.26, "site_moments_μB": {"Fe1": 3.03, "Fe2": 2.92, "Fe3": 3.06, "Ni1": 0.69, "Ni2": 0.58, "Al": -0.04}, "spin_polarisation_at_fermi_level_percent": -39, "list_of_orders": [{"order": "parallel spins", "energy_meV_per_magnetic_atom": 0}, {"order": "spins opposed in none of the Fe1–Fe3 pairs at 2.60 Å, none of the Fe3–Fe3 pairs at 2.60 Å and half of the Fe1–Fe2 pairs at 3.40 Å", "energy_meV_per_magnetic_atom": 24}, {"order": "spins opposed in none of the Fe1–Fe3 pairs at 2.60 Å, all of the Fe3–Fe3 pairs at 2.60 Å and none of the Fe1–Fe2 pairs at 3.40 Å", "energy_meV_per_magnetic_atom": 51}, {"order": "spins opposed in all of the Fe1–Fe3 pairs at 2.60 Å, none of the Fe3–Fe3 pairs at 2.60 Å and all of the Fe1–Fe2 pairs at 3.40 Å", "energy_meV_per_magnetic_atom": 84}]}, "structure": {"cell": {"a": 3.669, "b": 11.027, "c": 6.796}, "sites": [["Fe", "2a", 0, 0, 0], ["Fe", "2d", 0, 0, 0.5], ["Fe", "4i", 0, 0.3335, 0], ["Ni", "4l", 0, 0.5, 0.2516], ["Ni", "8n", 0, 0.1657, 0.2551], ["Al", "4j", 0, 0.3364, 0.5]], "relaxed_in": "r²SCAN", "starting_structure": "a calculated one from the Alexandria database"}, "ground_state": {"method": "r²SCAN", "program": "dft", "energy_above_hull_meV_per_atom": 51}, "notes_on_the_results": {"notes": ["By their coarse meshes of k-points, the list's energies can be several meV off.", "The polarisation is averaged over about 0.1 eV, and is negative since it favours the minority spin.", "This is the lowest state found from 22 collinear starts. The list's distances and energies, per Fe or Ni atom, are from rougher runs with fewer k-points, on the structure relaxed from parallel spins. With the two compared states relaxed and with the full k-points, the best other state lies 24 meV per Fe or Ni atom higher. The list leaves out further states, from +60 up."]}}